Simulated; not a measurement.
{"formula": "MgVPt2", "space_group": "P4/mmm", "property": "Bader charges", "method": {"name": "r²SCAN, with Bader's analysis of the density", "program": "our DFT code", "known_error": "In our tests on over 100 crystals, our DFT code's and VASP's mean charges of an element differed by 0.01 e in the median, and by about 0.3 e at most, in perchlorates, where our DFT code's match a calculation with all the electrons."}, "notes": ["A Bader charge is not an oxidation state: in a salt it's usually smaller, and in an alloy it also counts how the atoms share the space.", "Our own script averages the atoms' charges, and gives any maximum of the density on a bond between two like atoms of a non-metal or metalloid to those atoms.", "Electrons between the atoms, as in an electride, count as an atom's unless the density has a maximum there.", "The values leave out spin–orbit coupling.", "The remaining notes are on the crystal's structure and ground state.", "r²SCAN can give a metal moments that are too large, or that the real one lacks, and can choose the wrong order."], "caution": "The crystal's structure or ground state is in some doubt; see the notes after the results.", "values": {"mean_charges_e": {"Mg": 1.6, "V": 1.23, "Pt": -1.41}, "mean_basin_volumes_Å3": {"Mg": 5.2, "V": 9.7, "Pt": 22.5}}, "structure": {"cell": {"a": 2.84, "c": 7.426}, "sites": [["Mg", "1a", 0, 0, 0], ["V", "1b", 0, 0, 0.5], ["Pt", "2h", 0.5, 0.5, 0.2577]], "relaxed_in": "r²SCAN", "starting_structure": "a calculated one from the Alexandria database"}, "ground_state": {"method": "r²SCAN", "program": "our DFT code", "energy_above_hull_meV_per_atom": 42, "magnetic_order": "antiferromagnetic"}, "notes_on_the_results": {"notes": ["The remaining notes are on the crystal's structure and ground state.", "In its magnetic order, a distortion strains the crystal by up to 0.3%, which is averaged out in the structure that is given."]}, "run_times": {"this_property": ["Our DFT code, r²SCAN single point with Bader charges (8 atoms, 720 k-points, spin-polarised): 34 s on 16 vCPUs (AMD EPYC)."]}}